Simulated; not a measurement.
{"formula": "La2Au5Al3", "space_group": "Ibam", "property": "plasma frequency and Fermi velocity", "method": {"name": "r²SCAN", "program": "The DFT code and BoltzTraP2 26.3.1", "known_error": "In our tests on 28 metals, its plasma frequencies missed the measured ones by 13% in the median and were mostly too high, most of all in the magnets Fe and FeSn, at 1.7 and 2.6 times the measured."}, "notes": ["BoltzTraP2 interpolated the bands from 1619 irreducible k-points. The sums over the Fermi surface are at 300 K, without spin–orbit coupling. The plasma frequency is Drude's, unscreened. All electrons are taken to have one mean free path λ, which isn't calculated. Correlations that make electrons heavier are left out."], "values": {"plasma_frequency_eV": 3.12, "rms_fermi_velocity_1e5_m_per_s": 3.67, "resistivity_times_mean_free_path_1e-16_ohm_m2": 20.4, "lowest_plasma_frequency_eV": 2.57, "highest_plasma_frequency_eV": 3.91, "resistivity_times_mean_free_path_along_best_axis_1e-16_ohm_m2": 13.4, "resistivity_times_mean_free_path_along_worst_axis_1e-16_ohm_m2": 28.7}, "structure": {"cell": {"a": 10.684, "b": 12.429, "c": 6.383}, "sites": [["La", "8j", 0.2362, 0.1314, 0], ["Au", "4a", 0, 0, 0.25], ["Au", "8g", 0, 0.2605, 0.25], ["Au", "8j", 0.1533, 0.3967, 0], ["Al", "4b", 0.5, 0, 0.25], ["Al", "8j", 0.1138, 0.8703, 0]], "relaxed_in": "r²SCAN", "starting_structure": "a calculated one from the Alexandria database"}, "ground_state": {"method": "r²SCAN", "program": "dft", "energy_above_hull_meV_per_atom": 43, "magnetic_order": "none"}, "notes_on_the_results": {"notes": ["The plasma frequency is 3.91 eV along c, 2.69 along a and 2.57 along b, with a root mean square of 3.12. On their own k-mesh, these sums have 0.58 states per eV and atom at the Fermi level.", "The resistivity times λ is 13.4 × 10⁻¹⁶ Ω m² along c, 26.6 along a and 28.7 along b, with a harmonic mean of 20.4."]}, "run_times": {"this_property": ["r²SCAN single point with band energies, 11 runs (20 atoms, 144 k-points): from 12 s (bands at 38 k-points) to 1.7 min (bands at 320 k-points) on 16 vCPUs, summing to 11 min.", "BoltzTraP2, band interpolation and Boltzmann transport, 5 runs (20 atoms, 11 bands): from 3 s (98 irreducible k-points) to 14 s (1,619 irreducible k-points) on 4 vCPUs, summing to 32 s.", "Together these used 2.9 vCPU-hours."]}}